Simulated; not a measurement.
{"material": "amorphous SiO₂/largely crystalline HfO₂ with an oxide layer of 75% Lu and 25% Ca", "family": "dipole layers between amorphous silica and largely crystalline hafnia", "design": {"dopant": "Ca", "codopant": "Lu", "share": 75}, "added_cations_1e14_per_cm2": {"Ca": 1.81, "Lu": 5.44}, "method": "Learned potentials made this structure. NEP89 quenched the two films, and PET-MAD relaxed them, and then, with every mass set to 25 u, melted the middle of the stack at 5000 K, held it at 3200 K for 4.5 ps, cooled it to 1400 K in 9 ps and then to 100 K, and relaxed it. r²SCAN at 500 eV (PAW, Γ point, dipole correction) then relaxed it for up to 12 steps, towards 0.12 eV/Å. Atoms tagged 0 stayed where the potentials put them, and those tagged 2 moved as one body. The undoped stacks' and crystalline oxides' values were calculated beforehand in the DFT code, with the same PAW files. A threshold shift is the vacuum step of a blank, which is the same stack with a layer of HfO₂, less this stack's.", "check_against_measurements": "This method missed its check: for six elements, differences between mean shifts were 0.32 V off, where 0.25 was allowed and predicting no change gives 0.44. That supports a large change's direction, and not its size. The other quantities are unchecked. No measured shift was compared for Ca. No measured shift was compared for Lu.", "limits": "There is no silicon channel, gate metal or fixed charge, and the layer was put at the interface by hand. The potentials have no explicit long-range electrostatics. PET-MAD's energies favour large dipoles more than r²SCAN's do, so it probably exaggerates differences between layers. The slab's free faces can set its gap. The melt's height is fixed by an assumed volume for each oxide, which the added thickness mostly repeats.", "note": "This is one small glass. Its step scatters from glass to glass by 0.6 to 1.2 V, depending on the layer, so only the mean of many is a prediction. A state's shares are as the DFT code divides it among the atoms, and another division would give other shares.", "zero_of_the_shifts": "The blank only adds HfO₂ to HfO₂, which should shift nothing, yet its vacuum step lies 0.26 ± 0.05 V from that of the stack with no layer, for an unknown cause. So the zero of these shifts is unsure by about that much, and those from the blank were mostly more negative than the measured ones.", "threshold_shift_of_all_cells_V": {"mean": -0.442, "standard_error": 0.078, "cells": 128, "mean_from_the_stack_with_no_layer": -0.178}, "r2SCAN": {"vacuum_step_hafnia_less_silica_eV": 0.194, "slab_gap_eV": 2.618, "highest_filled_state_shares": {"Si": 0.0, "O": 0.95, "Hf": 0.04, "Lu": 0.01, "Ca": 0.0}, "lowest_empty_state_shares": {"Si": 0.48, "O": 0.52, "Hf": 0.0, "Lu": 0.0, "Ca": 0.0}, "threshold_shift_V": -1.989, "largest_force_left_eV_per_angstrom": 0.13, "dopants": {"Ca": {"effective_coordination_number": 4.87, "oxygen_bond_angstrom": 2.365, "share_of_its_oxygens_on_Si": 0.3, "share_of_its_oxygens_on_Hf": 0.7}, "Lu": {"effective_coordination_number": 5.75, "oxygen_bond_angstrom": 2.263, "share_of_its_oxygens_on_Si": 0.34, "share_of_its_oxygens_on_Hf": 0.72}}, "Si_O_Si_bridges": 42, "oxygens_on_one_Si": 11, "O_O_bonds": 0}, "structure_from_the_learned_potentials": {"cell_angstrom": [10.5, 10.5, 29.0], "elements": "Si O O Si O O Si O O O O O O O O O O O Si Si O Si O O O O Si Si O O Si O O Si Si O Si O Si Si O O O O Si Si O O O O O O O Si Si O O O Si Si Si O O Si O O O Si O O O Si O O O O Hf O O O O Hf O O O O Hf O O O O O O Hf O Hf O O Hf O O O O Hf Hf Hf Hf Hf O Hf Hf Hf Hf O Hf Hf Hf O Hf O O O O Hf O Hf O O O O O O O O O O Hf O O Hf O Hf O O O O O O O Lu O Lu O O O Lu Lu O Lu Lu Ca O Ca", "tags": "0010011010001101100100001001101110110010011110000110110111001001011101011112112111121122221212222122122211212111212211221112211122121222112221121111111111111111111", "positions_angstrom": [[9.808, 4.388, 6.195], [6.827, 3.411, 7.989], [8.283, 4.563, 13.605], [0.954, 9.727, 6.642], [6.502, 7.398, 5.646], [3.455, 8.565, 9.354], [2.955, 4.528, 9.447], [2.878, 5.903, 8.551], [5.886, 5.278, 12.253], [0.759, 0.532, 5.656], [5.803, 4.938, 6.198], [9.678, 7.114, 7.65], [3.627, 6.658, 12.662], [4.891, 10.313, 10.948], [9.866, 4.404, 7.809], [0.123, 7.462, 11.912], [5.818, 9.339, 15.952], [4.779, 7.23, 7.483], [6.358, 0.833, 6.63], [7.71, 0.948, 13.405], [8.28, 4.0, 5.8], [10.03, 7.358, 6.087], [0.396, 3.266, 5.702], [7.738, 0.859, 7.529], [4.844, 6.553, 10.114], [0.888, 8.255, 5.961], [6.811, 3.658, 6.392], [7.298, 5.769, 13.026], [2.351, 9.695, 11.522], [4.859, 0.7, 7.346], [10.388, 4.223, 9.335], [8.222, 6.303, 11.823], [3.841, 2.044, 12.1], [3.263, 0.778, 7.781], [5.702, 3.055, 9.082], [3.377, 4.713, 11.013], [3.914, 7.117, 8.826], [10.159, 9.804, 7.664], [5.137, 1.268, 11.629], [6.037, 6.415, 6.841], [4.265, 3.652, 8.807], [8.576, 1.677, 12.221], [5.957, 2.191, 10.356], [1.504, 3.827, 9.367], [4.501, 5.872, 11.585], [0.844, 1.93, 6.507], [7.196, 6.24, 8.0], [6.655, 10.052, 5.649], [10.175, 5.834, 5.52], [0.506, 1.31, 11.404], [10.222, 5.613, 10.135], [2.39, 1.992, 7.07], [8.698, 7.748, 9.912], [3.39, 9.878, 10.372], [7.415, 8.677, 6.043], [8.22, 9.969, 13.717], [9.521, 3.136, 10.156], [3.165, 0.728, 9.378], [9.21, 0.554, 8.176], [8.287, 7.394, 8.418], [9.543, 1.681, 10.908], [6.299, 2.237, 5.785], [8.869, 8.301, 5.399], [9.486, 6.797, 10.991], [10.222, 1.77, 7.707], [7.666, 1.794, 14.854], [2.723, 6.363, 16.057], [8.799, 2.173, 15.985], [7.6, 8.695, 7.686], [9.022, 0.6, 9.779], [2.43, 9.941, 7.31], [9.836, 4.459, 14.139], [2.824, 10.061, 16.174], [0.582, 4.117, 13.102], [6.238, 5.474, 19.948], [6.243, 9.055, 23.59], [6.277, 4.252, 18.306], [7.734, 8.114, 17.647], [2.744, 9.058, 23.592], [2.84, 2.562, 15.967], [9.692, 7.961, 19.475], [0.803, 7.124, 16.084], [0.838, 2.984, 17.742], [4.489, 6.652, 21.587], [1.205, 8.236, 17.804], [2.723, 8.065, 19.798], [4.488, 2.654, 23.164], [9.741, 6.616, 23.548], [0.991, 9.377, 21.778], [2.741, 3.803, 23.601], [10.402, 5.885, 14.7], [6.239, 1.362, 23.534], [6.411, 2.786, 19.677], [2.742, 10.492, 22.058], [0.983, 1.407, 21.579], [6.243, 10.493, 22.061], [4.487, 1.402, 21.578], [1.69, 8.044, 14.407], [9.742, 10.496, 22.064], [9.743, 9.06, 23.596], [9.799, 5.453, 19.922], [4.492, 9.375, 21.772], [7.992, 1.406, 21.582], [4.493, 7.908, 23.168], [1.013, 1.74, 19.467], [8.024, 1.449, 19.461], [0.989, 2.654, 23.168], [1.445, 1.18, 16.058], [6.236, 3.803, 23.591], [0.995, 6.875, 19.459], [7.952, 6.912, 19.389], [9.754, 4.241, 18.253], [7.994, 7.909, 23.169], [4.282, 8.175, 17.776], [6.239, 5.243, 22.067], [2.74, 5.244, 22.074], [4.379, 6.794, 19.434], [9.829, 0.975, 16.257], [0.992, 7.911, 23.173], [9.739, 1.364, 23.539], [6.26, 0.224, 19.937], [2.836, 2.766, 19.358], [6.153, 7.97, 19.616], [9.741, 5.246, 22.075], [7.994, 6.655, 21.586], [2.764, 9.544, 18.371], [7.765, 0.194, 17.893], [9.727, 0.279, 19.877], [7.992, 4.129, 21.781], [7.995, 9.377, 21.776], [2.661, 5.536, 19.796], [2.742, 6.616, 23.545], [4.514, 0.26, 18.066], [2.737, 1.361, 23.529], [0.99, 4.13, 21.786], [6.244, 6.613, 23.539], [6.167, 9.377, 18.124], [2.752, 0.319, 19.975], [4.487, 4.126, 21.776], [7.989, 2.657, 23.168], [9.739, 3.806, 23.601], [4.575, 1.703, 19.464], [4.919, 2.857, 17.636], [0.987, 6.657, 21.591], [7.997, 5.365, 17.982], [4.68, 5.421, 17.938], [1.134, 0.334, 18.004], [7.004, 6.848, 14.167], [6.162, 1.099, 12.876], [7.723, 8.508, 15.237], [9.757, 8.459, 15.967], [1.822, 2.315, 12.633], [9.74, 3.408, 15.389], [1.29, 0.983, 14.102], [9.658, 2.794, 19.652], [2.876, 4.11, 17.568], [1.554, 6.406, 13.101], [8.169, 2.834, 17.385], [9.667, 9.498, 17.895], [3.787, 8.163, 15.596], [4.755, 1.191, 15.999], [0.614, 5.698, 17.703], [0.634, 9.657, 12.863]]}, "structure_after_r2SCAN": {"cell_angstrom": [10.5, 10.5, 29.0], "elements": "Si O O Si O O Si O O O O O O O O O O O Si Si O Si O O O O Si Si O O Si O O Si Si O Si O Si Si O O O O Si Si O O O O O O O Si Si O O O Si Si Si O O Si O O O Si O O O Si O O O O Hf O O O O Hf O O O O Hf O O O O O O Hf O Hf O O Hf O O O O Hf Hf Hf Hf Hf O Hf Hf Hf Hf O Hf Hf Hf O Hf O O O O Hf O Hf O O O O O O O O O O Hf O O Hf O Hf O O O O O O O Lu O Lu O O O Lu Lu O Lu Lu Ca O Ca", "tags": "0010011010001101100100001001101110110010011110000110110111001001011101011112112111121122221212222122122211212111212211221112211122121222112221121111111111111111111", "positions_angstrom": [[9.808, 4.388, 6.195], [6.827, 3.411, 7.989], [8.272, 4.158, 13.183], [0.954, 9.727, 6.642], [6.502, 7.398, 5.646], [3.323, 8.504, 9.352], [2.929, 4.521, 9.412], [2.878, 5.903, 8.551], [5.914, 4.947, 11.903], [0.759, 0.532, 5.656], [5.803, 4.938, 6.198], [9.678, 7.114, 7.65], [3.925, 6.653, 12.67], [4.893, 10.134, 10.778], [9.866, 4.404, 7.809], [0.176, 7.215, 11.883], [5.829, 9.08, 15.26], [4.779, 7.23, 7.483], [6.358, 0.833, 6.63], [7.842, 0.654, 13.088], [8.28, 4.0, 5.8], [10.03, 7.358, 6.087], [0.396, 3.266, 5.702], [7.738, 0.859, 7.529], [4.889, 6.554, 10.053], [0.888, 8.255, 5.961], [6.811, 3.658, 6.392], [7.319, 5.399, 12.703], [2.345, 9.753, 11.551], [4.859, 0.7, 7.346], [10.416, 4.162, 9.298], [8.231, 6.056, 11.56], [4.013, 1.902, 12.011], [3.263, 0.778, 7.781], [5.702, 3.04, 9.06], [3.287, 4.808, 11.001], [3.914, 7.117, 8.826], [10.159, 9.804, 7.664], [5.226, 1.082, 11.428], [6.037, 6.415, 6.841], [4.265, 3.652, 8.807], [8.786, 1.564, 12.138], [5.99, 2.023, 10.196], [1.529, 3.758, 9.278], [4.597, 5.818, 11.488], [0.844, 1.93, 6.507], [7.196, 6.24, 8.0], [6.655, 10.052, 5.649], [10.175, 5.834, 5.52], [0.698, 1.424, 10.996], [10.35, 5.582, 10.021], [2.39, 1.992, 7.07], [8.764, 7.729, 9.9], [3.328, 9.837, 10.342], [7.415, 8.677, 6.043], [8.369, 9.661, 13.24], [9.454, 3.138, 10.081], [3.146, 0.706, 9.368], [9.21, 0.554, 8.176], [8.287, 7.394, 8.418], [9.664, 1.67, 10.783], [6.299, 2.237, 5.785], [8.869, 8.301, 5.399], [9.546, 6.678, 10.904], [10.222, 1.77, 7.707], [7.644, 1.421, 14.545], [2.575, 5.704, 15.075], [8.792, 1.855, 15.6], [7.6, 8.695, 7.686], [9.011, 0.558, 9.758], [2.43, 9.941, 7.31], [9.81, 4.165, 13.763], [2.883, 9.87, 15.513], [0.624, 3.843, 12.827], [6.272, 5.216, 19.226], [6.288, 8.809, 22.895], [6.306, 3.97, 17.593], [7.753, 7.828, 16.948], [2.79, 8.811, 22.897], [2.824, 2.313, 14.987], [9.731, 7.673, 18.762], [0.756, 6.865, 15.544], [0.961, 2.68, 17.004], [4.534, 6.406, 20.893], [1.297, 7.955, 17.155], [2.809, 7.826, 19.132], [4.533, 2.408, 22.469], [9.786, 6.37, 22.854], [1.036, 9.13, 21.084], [2.786, 3.556, 22.907], [10.226, 5.64, 14.273], [6.284, 1.115, 22.84], [6.389, 2.543, 19.001], [2.787, 10.246, 21.364], [1.028, 1.16, 20.884], [6.288, 10.246, 21.367], [4.532, 1.155, 20.883], [1.775, 7.793, 14.035], [9.788, 10.25, 21.37], [9.788, 8.813, 22.902], [9.844, 5.19, 19.236], [4.537, 9.128, 21.078], [8.037, 1.159, 20.888], [4.538, 7.662, 22.474], [1.12, 1.51, 18.811], [8.051, 1.205, 18.796], [1.034, 2.408, 22.474], [1.47, 0.957, 15.561], [6.281, 3.557, 22.897], [1.072, 6.613, 18.818], [7.992, 6.632, 18.693], [9.828, 3.975, 17.59], [8.039, 7.662, 22.474], [4.288, 7.84, 17.037], [6.284, 4.996, 21.373], [2.785, 4.997, 21.379], [4.426, 6.504, 18.741], [9.853, 0.708, 15.882], [1.037, 7.664, 22.479], [9.784, 1.117, 22.844], [6.301, -0.028, 19.246], [2.91, 2.528, 18.595], [6.182, 7.713, 18.922], [9.786, 5.0, 21.38], [8.04, 6.408, 20.892], [2.848, 9.276, 17.695], [7.781, -0.093, 17.235], [9.73, 0.023, 19.198], [8.037, 3.882, 21.087], [8.04, 9.131, 21.082], [2.717, 5.298, 19.15], [2.787, 6.369, 22.85], [4.577, -0.014, 17.371], [2.782, 1.115, 22.835], [1.036, 3.883, 21.092], [6.29, 6.366, 22.844], [6.193, 9.121, 17.464], [2.845, 0.083, 19.288], [4.532, 3.879, 21.082], [8.034, 2.41, 22.474], [9.784, 3.559, 22.906], [4.61, 1.448, 18.77], [4.96, 2.584, 16.84], [1.032, 6.411, 20.896], [8.064, 5.076, 17.292], [4.701, 5.147, 17.208], [1.197, 0.024, 17.427], [6.941, 6.416, 13.865], [6.309, 0.796, 12.572], [7.735, 8.161, 14.724], [9.828, 8.253, 15.309], [1.948, 2.03, 12.532], [9.665, 3.165, 15.055], [0.925, 0.725, 13.727], [9.779, 2.536, 18.964], [2.952, 3.859, 16.648], [1.788, 5.935, 12.924], [8.128, 2.532, 16.944], [9.712, 9.286, 17.283], [3.854, 7.835, 14.862], [4.829, 0.882, 15.234], [0.729, 5.407, 17.086], [0.475, 9.27, 12.809]]}, "run_times": ["melt and quench of 2 cells with the learned potential PET-MAD, 64 runs (163 atoms): 2,431 to 6,362 s each on 4 vCPUs (AMD EPYC, Intel Xeon).", "r²SCAN relaxation, 128 runs (163 atoms): 152 to 1,458 s each on 16 vCPUs (AMD EPYC, Intel Xeon).", "HSE06 single point, 4 runs (163 atoms): 861 to 1,273 s each on 16 vCPUs (AMD EPYC, Intel Xeon)."]}